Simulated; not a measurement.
{"formula": "Y5Ru2Sn", "space_group": "I4/mcm", "property": "a calculation that gave no result", "of": {"calculation": "magnetocrystalline anisotropy", "settings": {"functional": "r2SCAN", "self-consistent": false}}, "method": {"name": "magnetocrystalline anisotropy, for the crystal as relaxed in r²SCAN", "program": "dft"}, "caution": "The crystal's structure or ground state is in some doubt; see the notes after the results.", "structure": {"cell": {"a": 7.693, "c": 13.709}, "sites": [["Y", "4c", 0, 0, 0], ["Y", "16l", 0.1601, 0.6601, 0.1336], ["Ru", "8h", 0.3611, 0.8611, 0], ["Sn", "4a", 0, 0, 0.25]], "relaxed_in": "r²SCAN", "starting_structure": "a calculated one from the Alexandria database"}, "ground_state": {"method": "r²SCAN", "program": "dft", "energy_above_hull_meV_per_atom": 22, "magnetic_order": "ferromagnetic", "kind_of_order_is_decided_in_this_method": false}, "notes_on_the_results": {"notes": ["The anisotropy is not settled, since the spins' response to spin–orbit coupling could not be solved.", "The remaining notes are on the crystal's structure and ground state.", "The magnetic order is undecided, since the lowest states are too close to rank with confidence. DFT often gives a metal weak moments that the real one lacks, so this one's may not be real."]}, "run_times": {"this_calculation": ["r²SCAN single point with force-theorem magnetic anisotropy, stopped by an error (16 atoms, 5×5×5 k-mesh, spin-polarised): 54 s on 16 vCPUs (AMD EPYC)."]}}